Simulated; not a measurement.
{"formula": "V5RhIr4", "space_group": "P4/mmm", "property": "electric field gradients and quadrupole couplings", "method": {"name": "r²SCAN", "program": "dft", "known_error": "These runs use the DFT code's usual PAW data, as the ground state did."}, "notes": ["The gradients are for atoms at rest. Vzz is the tensor's principal value of largest size. A coupling is the size of eQVzz/h, for the isotope's tabulated quadrupole moment Q (Stone, IAEA, INDC(NDS)-0833, 2021). A site's number counts its element's sites in the structure's order.", "Spin–orbit coupling is left out, which can move the gradients at and beside Ir. In our tests it moved some heavy elements' by next to nothing, and Bi's in Bi₂Se₃ by over half.", "The gradients are those of the magnetic state, whose order, uneven filling of the orbitals or slight distortion can give a site a gradient or an asymmetry that the structure's symmetry forbids. Where it makes a site's atoms differ, the largest is given. An NQR line leaves out the hyperfine field of that order, which would split it.", "The remaining notes are on the crystal's structure and ground state.", "r²SCAN can give a metal moments that are too large, or that the real one lacks, and can choose the wrong order."], "caution": "Some of these results are doubtful; see the notes after them.", "structure": {"cell": {"a": 2.75, "c": 18.088}, "sites": [["V", "1a", 0, 0, 0], ["V", "2g", 0, 0, 0.2004], ["V", "2g", 0, 0, 0.4], ["Rh", "1d", 0.5, 0.5, 0.5], ["Ir", "2h", 0.5, 0.5, 0.0995], ["Ir", "2h", 0.5, 0.5, 0.3017]], "relaxed_in": "r²SCAN", "starting_structure": "a calculated one from the Alexandria database"}, "values": {"sites": {"V1": {"Vzz_1e21_V_per_m2": 0.49, "asymmetry": 0.0, "isotope": "51V", "quadrupole_coupling_size_MHz": 0.621, "highest_NQR_line_MHz": 0.133}, "V2": {"Vzz_1e21_V_per_m2": 1.2, "asymmetry": 0.0, "isotope": "51V", "quadrupole_coupling_size_MHz": 1.51, "highest_NQR_line_MHz": 0.324}, "V3": {"Vzz_1e21_V_per_m2": 0.52, "asymmetry": 0.0, "isotope": "51V", "quadrupole_coupling_size_MHz": 0.652, "highest_NQR_line_MHz": 0.14}, "Rh": {"Vzz_1e21_V_per_m2": 4.38, "asymmetry": 0.0}, "Ir1": {"Vzz_1e21_V_per_m2": 10.1, "asymmetry": 0.0, "Vzz_axis": "along c", "isotope": "191Ir", "quadrupole_coupling_size_MHz": 199, "highest_NQR_line_MHz": 99.5}, "Ir2": {"Vzz_1e21_V_per_m2": 8.02, "asymmetry": 0.0, "Vzz_axis": "along c", "isotope": "191Ir", "quadrupole_coupling_size_MHz": 158, "highest_NQR_line_MHz": 79.1}}}, "ground_state": {"method": "r²SCAN", "program": "dft", "energy_above_hull_meV_per_atom": 49, "magnetic_order": "ferromagnetic", "kind_of_order_is_decided_in_this_method": false}, "notes_on_the_results": {"notes": ["The gradient at Ir1 and Ir2 is less sure than the known error says.", "At V1, V2, V3 and Rh, a coarser mesh of k-points may change the gradient by up to a quarter, or by 0.04 × 10²¹ V/m² where it is small.", "The remaining notes are on the crystal's structure and ground state.", "The magnetic order is undecided, since the lowest states are too close to rank with confidence."]}, "run_times": {"this_property": ["r²SCAN single point with electric field gradients (10 atoms, 2,904 k-points, spin-polarised): 2.7 min on 16 vCPUs (Intel Xeon).", "r²SCAN single point with electric field gradients on a coarser k-mesh as a check (10 atoms, 1,352 k-points, spin-polarised): 13 min on 4 vCPUs (Intel Xeon).", "Together these used 97 vCPU-minutes."]}}